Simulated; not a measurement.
{"formula": "NiCoTe4", "space_group": "C2/m", "property": "electric field gradients and quadrupole couplings", "method": {"name": "r²SCAN+rVV10", "program": "our DFT code", "known_error": "In our tests on 74 crystals, 83 quadrupole couplings of various elements lay typically 10% from the measured ones, and within 25% four times in five, though small ones can be far off."}, "notes": ["The gradients are for atoms at rest. Vzz is the tensor's principal value of largest size. A coupling is the size of eQVzz/h, for the isotope's tabulated quadrupole moment Q (Stone, IAEA, INDC(NDS)-0833, 2021). A site's number counts its element's sites in the structure's order.", "Spin–orbit coupling is left out, which can move the gradients at and beside Te. In our tests it moved some heavy elements' by next to nothing, and Bi's in Bi₂Se₃ by over half.", "The gradient at Ni is less sure than the known error says. In our repeats of gradients over 0.3 × 10²¹ V/m² that passed our other checks, our DFT code's and VASP's sizes differed by over a quarter at 17 of 48 sites of Ni and 12 of 44 of Ir, against 4% of all others."], "caution": "Some of these results are doubtful; see the notes after them.", "values": {"sites": {"Ni": {"Vzz_1e21_V_per_m2": 1.21, "asymmetry": 0.11, "isotope": "61Ni", "quadrupole_coupling_size_MHz": 4.75, "highest_NQR_line_MHz": 2.38}, "Co": {"Vzz_1e21_V_per_m2": 2.2, "asymmetry": 0.19, "Vzz_axis": "at 56° to its shortest bond (to Te)", "isotope": "59Co", "quadrupole_coupling_size_MHz": 22.3, "highest_NQR_line_MHz": 4.77}, "Te1": {"Vzz_1e21_V_per_m2": 13.9, "asymmetry": 0.18}, "Te2": {"Vzz_1e21_V_per_m2": -11.9, "asymmetry": 0.88}}}, "structure": {"cell": {"a": 12.635, "b": 3.815, "c": 6.621, "beta": 121.54}, "sites": [["Ni", "2a", 0, 0, 0], ["Co", "2d", 0, 0.5, 0.5], ["Te", "4i", 0.1199, 0, 0.7827], ["Te", "4i", 0.381, 0, 0.71]], "relaxed_in": "r²SCAN+rVV10", "starting_structure": "a calculated one from the Alexandria database"}, "ground_state": {"method": "r²SCAN+rVV10", "program": "our DFT code", "energy_above_hull_meV_per_atom": 1, "magnetic_order": "none"}, "notes_on_the_results": {"notes": ["By Löwdin's projections, Co's d orbitals hold 8.00 electrons, and dxy + dx²−y² − (dxz + dyz)/2 − dz² is +0.02, with z along the axis of Vzz. These counts move charge from anions to cations, so they compare only between sites with like neighbours, and to about 0.03 electron. A positive imbalance makes Vzz more positive, but uneven p orbitals, which aren't counted, often outweigh it.", "At Ni, Te1 and Te2, a coarser mesh of k-points may change the gradient by up to a quarter, or by 0.04 × 10²¹ V/m² where it is small.", "Where the asymmetry is near 1, Vzz's sign and axis say little."]}, "run_times": {"this_property": ["Our DFT code, r²SCAN+rVV10 single point with electric field gradients, 2 runs (6 atoms): 22 s (1,440 k-points) and 39 s (3,072 k-points) on 16 vCPUs (AMD EPYC).", "Our DFT code, r²SCAN+rVV10 single point (6 atoms, 675 k-points): 18 s on 16 vCPUs (AMD EPYC).", "Together these used 21 vCPU-minutes."]}}